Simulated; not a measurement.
{"formula": "Zn4Be3Si3O12S", "space_group": "P-43n", "property": "infrared spectrum", "method": {"name": "r²SCAN, from the harmonic vibrations at Γ and the Born charges", "program": "dft", "known_error": "In our tests of r²SCAN on 200 measured infrared and Raman lines of 41 crystals, half of the frequencies were within 1.6% and nine in ten within 7%, soft ones worst, but no intensity was compared with a measurement."}, "notes": ["By symmetry, the optical modes are 4A1 + 10E, seen in Raman spectra alone; 18T2, seen in both Raman and infrared spectra; and 6A2 + 17T1, seen in neither.", "Only a few kinds of bond are examined in naming a mode's motion, so it may also stretch others.", "The lines are at their harmonic, transverse frequencies. Stability away from Γ wasn't calculated. Intensities are areas, averaged over directions and for a mole of the formula as it's written. A relative one has the largest as 100, and is null where symmetry forbids the line. Only the main shares of the kinetic energy are given.", "The remaining notes are on the crystal's structure and ground state.", "The gap in r²SCAN is typically 20 to 30% too narrow, by our tests."], "structure": {"cell": {"a": 8.102}, "sites": [["Zn", "8e", 0.1657, 0.1657, 0.1657], ["Be", "6c", 0.25, 0.5, 0], ["Si", "6d", 0.25, 0, 0.5], ["O", "24i", 0.0941, 0.3622, 0.6378], ["S", "2a", 0, 0, 0]], "relaxed_in": "r²SCAN", "starting_structure": "a calculated one from the Materials Project"}, "values": {"infrared_active_lines": 18, "strongest_line_cm-1": 916, "its_intensity_km_per_mol": 4852, "total_intensity_km_per_mol": 15677, "highest_polar_longitudinal_frequency_cm-1": 1034, "lines": [{"frequency_cm-1": 100, "symmetry": "T1", "relative_intensity": null, "raman_active": false, "kinetic_energy": "Zn 75%"}, {"frequency_cm-1": 129, "symmetry": "T1", "relative_intensity": null, "raman_active": false, "kinetic_energy": "Zn 74%, O 17%"}, {"frequency_cm-1": 132, "symmetry": "T2", "relative_intensity": 0, "raman_active": true, "kinetic_energy": "Zn 73%"}, {"frequency_cm-1": 140, "symmetry": "T2", "relative_intensity": 0, "raman_active": true, "kinetic_energy": "Zn 69%, O 17%"}, {"frequency_cm-1": 142, "symmetry": "T1", "relative_intensity": null, "raman_active": false, "kinetic_energy": "Zn 79%, O 17%"}, {"frequency_cm-1": 169, "symmetry": "T2", "relative_intensity": 3, "raman_active": true, "kinetic_energy": "O 49%, Zn 34%"}, {"frequency_cm-1": 171, "symmetry": "E", "relative_intensity": null, "raman_active": true, "kinetic_energy": "Zn 85%"}, {"frequency_cm-1": 177, "symmetry": "E", "relative_intensity": null, "raman_active": true, "kinetic_energy": "Zn 80%, O 15%"}, {"frequency_cm-1": 177, "symmetry": "T2", "relative_intensity": 9, "raman_active": true, "kinetic_energy": "O 62%, Zn 26%"}, {"frequency_cm-1": 196, "symmetry": "A1", "relative_intensity": null, "raman_active": true, "kinetic_energy": "Zn 92%"}, {"frequency_cm-1": 210, "symmetry": "T1", "relative_intensity": null, "raman_active": false, "kinetic_energy": "O 80%"}, {"frequency_cm-1": 211, "symmetry": "A2", "relative_intensity": null, "raman_active": false, "kinetic_energy": "Zn 85%"}, {"frequency_cm-1": 231, "symmetry": "T1", "relative_intensity": null, "raman_active": false, "kinetic_energy": "O 79%, Zn 16%"}, {"frequency_cm-1": 240, "symmetry": "E", "relative_intensity": null, "raman_active": true, "kinetic_energy": "O 55%, Zn 26%, Si 17%"}, {"frequency_cm-1": 244, "symmetry": "A2", "relative_intensity": null, "raman_active": false, "kinetic_energy": "Si 41%, O 39%"}, {"frequency_cm-1": 247, "symmetry": "T2", "relative_intensity": 3, "raman_active": true, "kinetic_energy": "O 74%"}, {"frequency_cm-1": 279, "symmetry": "T1", "relative_intensity": null, "raman_active": false, "kinetic_energy": "O 93%"}, {"frequency_cm-1": 303, "symmetry": "T2", "relative_intensity": 11, "raman_active": true, "kinetic_energy": "S 80%"}, {"frequency_cm-1": 305, "symmetry": "T1", "relative_intensity": null, "raman_active": false, "kinetic_energy": "S 81%"}, {"frequency_cm-1": 310, "symmetry": "E", "relative_intensity": null, "raman_active": true, "kinetic_energy": "O 89%"}, {"frequency_cm-1": 327, "symmetry": "A1", "relative_intensity": null, "raman_active": true, "kinetic_energy": "O 95%"}, {"frequency_cm-1": 332, "symmetry": "T2", "relative_intensity": 0, "raman_active": true, "kinetic_energy": "O 45%, Si 32%"}, {"frequency_cm-1": 351, "symmetry": "T1", "relative_intensity": null, "raman_active": false, "kinetic_energy": "O 54%, Si 29%"}, {"frequency_cm-1": 373, "symmetry": "T2", "relative_intensity": 0, "raman_active": true, "kinetic_energy": "O 73%, Si 15%"}, {"frequency_cm-1": 380, "symmetry": "T1", "relative_intensity": null, "raman_active": false, "kinetic_energy": "O 55%, Si 30%"}, {"frequency_cm-1": 388, "symmetry": "A2", "relative_intensity": null, "raman_active": false, "kinetic_energy": "O 86%"}, {"frequency_cm-1": 414, "symmetry": "T2", "relative_intensity": 2, "raman_active": true, "kinetic_energy": "O 66%, Si 26%"}, {"frequency_cm-1": 446, "symmetry": "E", "relative_intensity": null, "raman_active": true, "kinetic_energy": "O 70%, Si 22%"}, {"frequency_cm-1": 469, "symmetry": "T1", "relative_intensity": null, "raman_active": false, "kinetic_energy": "O 73%"}, {"frequency_cm-1": 520, "symmetry": "T1", "relative_intensity": null, "raman_active": false, "kinetic_energy": "O 66%, Be 20%"}, {"frequency_cm-1": 531, "symmetry": "T2", "relative_intensity": 23, "raman_active": true, "kinetic_energy": "O 65%, Be 19%"}, {"frequency_cm-1": 540, "symmetry": "T2", "relative_intensity": 24, "raman_active": true, "kinetic_energy": "O 70%, Be 16%"}, {"frequency_cm-1": 558, "symmetry": "E", "relative_intensity": null, "raman_active": true, "kinetic_energy": "O 92%"}, {"frequency_cm-1": 576, "symmetry": "T2", "relative_intensity": 0, "raman_active": true, "kinetic_energy": "O 70%, Si 16%"}, {"frequency_cm-1": 621, "symmetry": "A1", "relative_intensity": null, "raman_active": true, "kinetic_energy": "O 97%"}, {"frequency_cm-1": 631, "symmetry": "T1", "relative_intensity": null, "raman_active": false, "kinetic_energy": "O 81%"}, {"frequency_cm-1": 639, "symmetry": "E", "relative_intensity": null, "raman_active": true, "kinetic_energy": "O 93%"}, {"frequency_cm-1": 641, "symmetry": "A2", "relative_intensity": null, "raman_active": false, "kinetic_energy": "O 87%"}, {"frequency_cm-1": 707, "symmetry": "E", "relative_intensity": null, "raman_active": true, "kinetic_energy": "Be 58%, O 37%", "motion": "stretches Be–O"}, {"frequency_cm-1": 731, "symmetry": "T2", "relative_intensity": 59, "raman_active": true, "kinetic_energy": "Be 77%, O 18%", "motion": "stretches Be–O"}, {"frequency_cm-1": 750, "symmetry": "T1", "relative_intensity": null, "raman_active": false, "kinetic_energy": "Be 52%, O 44%", "motion": "stretches Be–O"}, {"frequency_cm-1": 768, "symmetry": "T2", "relative_intensity": 12, "raman_active": true, "kinetic_energy": "Be 69%, O 26%", "motion": "stretches Be–O"}, {"frequency_cm-1": 773, "symmetry": "A2", "relative_intensity": null, "raman_active": false, "kinetic_energy": "Be 74%, O 25%", "motion": "stretches Be–O"}, {"frequency_cm-1": 778, "symmetry": "T1", "relative_intensity": null, "raman_active": false, "kinetic_energy": "Be 65%, O 33%", "motion": "stretches Be–O"}, {"frequency_cm-1": 787, "symmetry": "T2", "relative_intensity": 24, "raman_active": true, "kinetic_energy": "Be 64%, O 31%", "motion": "stretches Be–O"}, {"frequency_cm-1": 887, "symmetry": "A1", "relative_intensity": null, "raman_active": true, "kinetic_energy": "O 100%", "motion": "stretches Si–O"}, {"frequency_cm-1": 914, "symmetry": "T1", "relative_intensity": null, "raman_active": false, "kinetic_energy": "O 75%", "motion": "stretches Si–O"}, {"frequency_cm-1": 916, "symmetry": "T2", "relative_intensity": 100, "raman_active": true, "kinetic_energy": "O 64%, Si 35%", "motion": "stretches Si–O"}, {"frequency_cm-1": 930, "symmetry": "T2", "relative_intensity": 23, "raman_active": true, "kinetic_energy": "O 60%, Si 39%", "motion": "stretches Si–O"}, {"frequency_cm-1": 936, "symmetry": "E", "relative_intensity": null, "raman_active": true, "kinetic_energy": "O 77%, Be 20%", "motion": "stretches Si–O and Be–O"}, {"frequency_cm-1": 939, "symmetry": "A2", "relative_intensity": null, "raman_active": false, "kinetic_energy": "O 55%, Si 42%", "motion": "stretches Si–O"}, {"frequency_cm-1": 952, "symmetry": "T2", "relative_intensity": 29, "raman_active": true, "kinetic_energy": "O 58%, Si 40%", "motion": "stretches Si–O"}, {"frequency_cm-1": 959, "symmetry": "T1", "relative_intensity": null, "raman_active": false, "kinetic_energy": "O 65%, Si 25%", "motion": "stretches Si–O"}, {"frequency_cm-1": 979, "symmetry": "E", "relative_intensity": null, "raman_active": true, "kinetic_energy": "O 63%, Si 35%", "motion": "stretches Si–O"}, {"frequency_cm-1": 1013, "symmetry": "T1", "relative_intensity": null, "raman_active": false, "kinetic_energy": "O 57%, Si 38%", "motion": "stretches Si–O"}]}, "ground_state": {"method": "r²SCAN", "program": "dft", "energy_above_hull_meV_per_atom": 0, "magnetic_order": "none"}, "notes_on_the_results": {"notes": ["The Born charges, as means over directions and each element's atoms, are 2.06 for Zn, 1.92 for Be, 3.15 for Si, −1.85 for O and −1.30 for S. A line's dipole needn't follow from the mean Born charges, since their principal values run from −2.35 to −1.20 for O. A flat surface's strongest phonon polariton, at which the permittivity is −1, lies at 1005 cm⁻¹."]}, "run_times": {"this_property": ["r²SCAN DFPT Γ-point phonons, permittivity and Born charges with their ground state (46 atoms, 3×3×3 k-mesh, further k-points of its own for the field's response): 85 s on 16 vCPUs (AMD EPYC)."]}}